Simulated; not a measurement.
{"title": "Dissociative adsorption, on bare Rh(111): B₂H₆ dissociates at its B–H bond", "sort": "dissociative adsorption", "process": "Steps of this sort occur in chemical vapour and atomic layer deposition. These molecules and this surface are one of many combinations that were calculated for comparison, and need not be a working process.", "equation": "B₂H₆ → H* + B₂H₅*", "notation": "A star marks what is bound to the surface.", "surface": "bare Rh(111)", "molecules": ["B₂H₆, diborane"], "series": [{"series": "on several surfaces: B₂H₆ dissociates at its B–H bond", "what_changes": "the surface", "here": "bare Rh(111)"}], "method": {"slab": "The slab was cut from the bulk crystal, with 4 atomic layers. The lowest 2 are held at the bulk's places. The cell has r²SCAN+rVV10's own lattice constants. For this record DFT relaxed all but the 32 held atoms of the slab's 64 (Rh₆₄), in a periodic cell of 10.71 by 10.71 Å at 120° (0.99 nm²) that is 25 Å high.", "dft": "Plane-wave PAW DFT in our DFT code, with a cutoff of 510 eV (around which the plane waves fade out), a 3×3 mesh of k-points centred on Γ, Gaussian smearing of 0.2 eV and a dipole correction. Each gas is one molecule in a box, at the same cutoff. Structures were converged on r²SCAN+rVV10's own forces, to 0.03 eV/Å unless a doubt says otherwise, by our optimiser, in which a learned potential only chooses the next point. Each energy is then a single point with a search for lower electronic states, magnetic ones included. That search keeps the metal's magnetic order. The values in rev-vdW-DF2 and RPBE are such single points on r²SCAN+rVV10's structures, and not those methods' own minima or saddles. RPBE has no dispersion term, so can put a state that dispersion binds, as it does a large adsorbed molecule, far too high.", "search": "Paths were searched with the potential PET-MAD (PET-MAD-S 1.6, learned from r²SCAN without spin), with D3(BJ) added. From 2 choices of reacting atoms it relaxed 160 poses with the bonds half made, tried to climb from 20 of them to saddles, and drove the bonds from 20 other starts, and found 19 paths, repeats included. The choices were of these sorts: over one Rh atom; with the molecule's B brought to a Rh atom bonded to nine Rh, and its H to a Rh atom bonded to nine Rh. A second learned potential made 81 further searches for saddles and relaxed 200 poses of the adsorbed gas. One of the lowest paths was then tried in DFT. A lower path, or another reaction altogether, may exist. Any barrier between the gas and the path's start wasn't searched for in DFT.", "zero_point_terms": "They are harmonic, from the vibrations of 10 atoms at and around the reacting bonds, with all the others held. Each is for r²SCAN+rVV10's own states, and needn't suit a method whose value is between others."}, "known_errors": ["This sort of step missed our check against measurements. Against 10 barriers from the gas to the dissociation of H₂, CH₄ and NH₃ on elemental metals, derived from experiments, r²SCAN+rVV10 was off by 0.34 eV on average (55% of their mean size), and too low in 9. Of 24 differences over 0.3 eV between those cases, r²SCAN+rVV10 had the right sign in 24, and was off by 0.26 eV (35%) on average. Most of the references are for a rigid face, where ours relaxes. That of H₂ on Ru is on the way in from the gas, where ours is a later saddle. No precursor was checked.", "In 97 random steps of this kind, searched with one potential, a second search with twice the tries found a path more than 0.1 eV lower, or one with no barrier, in 16, where barriers averaged 0.9 eV. Three slower ones hadn't ended, and neither search can find a mechanism that wasn't among its routes.", "On our structures, mostly of non-metals, VASP's single points repeated 133 of r²SCAN+rVV10's barriers to 0.008 eV on average (1% of their mean size), and 159 reaction energies to 0.012 eV (1%). A finer k-mesh moved such values by under 0.01 eV on average (under 1%), and by 0.17 eV at most.", "Energies are electronic ones, extrapolated to no smearing, with no zero-point, thermal or entropy terms and no spin–orbit coupling. They hold for this slab and coverage, and the slab's size wasn't varied for this case."], "doubts": ["Some of these results are doubtful; see the notes after them."], "reacting_bonds": {"site_and_mechanism": "with the molecule's B brought to a Rh atom bonded to nine Rh, and its H to a Rh atom bonded to nine Rh", "bonds_to_break": ["B65–H66"], "pairs_that_the_search_drew_together": ["B65–Rh55", "H66–Rh56"]}, "outcome": "No barrier was found along this path. DFT followed it downhill to the reacted state. It starts 0.18 eV below the reactants apart, with the gas's nearest atom 3.2 Å from one of the surface's.", "values": [{"quantity": "barrier from the path's start to its end", "definition": "No saddle was found, in r²SCAN+rVV10. The other methods didn't test that.", "eV": {"r²SCAN+rVV10": 0.0}}, {"quantity": "reaction energy, with further reactions", "definition": "The energy of the path's end less that of the reactants apart. It's negative where the step releases energy. The product is the minimum in which this path ends, and may not be the lowest. It isn't that of the equation as written, since other bonds have changed too (in the path's end, Rh54–B65, Rh54–H68 and Rh59–B65 formed, and B65–H68 parted).", "eV": {"r²SCAN+rVV10": -1.99, "rev-vdW-DF2": -1.69, "RPBE": -0.88}, "agreement": "The slab's 2 methods with dispersion agree on the sign, and span 0.30 eV, or 15% of r²SCAN+rVV10's value. RPBE, without dispersion, has the same sign as r²SCAN+rVV10.", "zero_point_term_to_add_eV": {"r²SCAN+rVV10": -0.17}}], "notes": ["In rev-vdW-DF2 the atoms' moments differ much from r²SCAN+rVV10's in the surface before the step and the path's end.", "In RPBE the atoms' moments differ much from r²SCAN+rVV10's in the surface before the step and the path's end."], "states": {"about": "All of these are r²SCAN+rVV10's, unless a key names another method. An atom's number is its place in the cell, and a bonded neighbour is any atom within about 1.3 times the sum of the covalent radii, which at a saddle can be a mere contact. Energies count from the surface before the step, with any arriving gas far away. Stiff vibrations are the harmonic ones above 1300 cm⁻¹, of the atoms around the reacting bonds alone. Atoms' moments are Hirshfeld's. Where a molecule has no bound empty level, its LUMO is a state of its box. A d band's centre is taken from 10 eV below the Fermi level to 5 eV above. The dipole is the whole cell's, and is positive where its positive end is on top.", "in_order": [{"state": "the surface before the step", "is": "a minimum", "bonded_neighbours_Å": {"Rh55": "9 Rh at 2.66 to 2.68", "Rh56": "9 Rh at 2.66 to 2.68"}, "bader_charges_e": {"Rh55": -0.05, "Rh56": -0.05}, "moments_muB": {"cell": 0.5, "Rh55": -0.46, "Rh56": -0.46}, "work_function_eV": 5.22, "d_band_centres_from_the_fermi_level_eV": {"Rh55": -1.95, "Rh56": -1.95}, "cell's_moment_by_method_muB": {"r²SCAN+rVV10": 0.5, "rev-vdW-DF2": 0.0, "RPBE": 0.0}, "dipole_e_Å": 0.01}, {"state": "the arriving gas", "is": "a molecule of B₂H₆", "lengths_Å": {"B65–H66": 1.19}, "stiff_vibrations_per_cm": [1714, 1884, 2027, 2184, 2597, 2612, 2690, 2705], "bonded_neighbours_Å": {"B65": "H68 1.19, H66 1.19, H71 1.31, H67 1.31, B69 1.75", "H66": "B65 1.19"}, "bader_charges_e": {"B65": 1.89, "H66": -0.61}, "homo_lumo_gap_eV": {"r²SCAN+rVV10": 6.54}}, {"state": "the path's start", "is": "no minimum, but the point from which DFT's free relaxation began, as the potential's search placed it", "energy_eV": -0.18, "lengths_Å": {"B65–H66": 1.19, "B65–Rh55": 4.06, "H66–Rh56": 3.32}}, {"state": "the path's end", "is": "a minimum", "energy_eV": -1.99, "lengths_Å": {"B65–H66": 3.15, "B65–Rh55": 2.14, "H66–Rh56": 1.85}, "stiff_vibrations_per_cm": [1469, 1571, 1871, 1947, 2103, 2581, 2681], "bonded_neighbours_Å": {"Rh55": "H66 1.83, B65 2.14, 9 Rh at 2.67 to 2.75", "Rh56": "H66 1.85, 9 Rh at 2.65 to 2.71", "B65": "H71 1.36, H67 1.37, H68 1.45, B69 1.78, Rh54 2.10, Rh55 2.14, Rh59 2.29", "H66": "Rh55 1.83, Rh51 1.85, Rh56 1.85"}, "bader_charges_e": {"Rh55": -0.05, "Rh56": -0.01, "B65": 0.97, "H66": -0.17, "sum over the atoms from the gas": -0.08}, "moments_muB": {"cell": 0.7, "Rh55": -0.19, "Rh56": -0.38, "B65": 0.0, "H66": 0.0}, "work_function_eV": 5.18, "dipole_e_Å": 0.03, "other_bonds_since_the_reactants": "Rh51–H66, Rh54–B65, Rh54–H68, Rh55–H66 and Rh59–B65 formed, and B65–H68 parted"}]}, "structures": {"about": "Positions in Å of the reacting groups and the atoms that hold them, with the vacuum along +z. The slab is periodic in its plane, so two bonded atoms may be printed a cell apart. The minima and saddles are r²SCAN+rVV10's.", "the path's start": "Rh51 2.68 1.55 12.50; Rh54 6.70 -0.77 12.50; Rh55 5.36 1.55 12.51; Rh56 4.02 3.87 12.50; Rh59 8.04 1.55 12.50; B65 5.18 2.20 16.52; H66 4.70 2.61 15.50; H67 5.97 3.11 17.02; H68 5.73 1.14 16.56; B69 5.07 3.17 17.97; H70 5.55 2.75 18.98; H71 4.28 2.25 17.47; H72 4.52 4.22 17.92", "the path's end": "Rh51 2.66 1.53 12.53; Rh54 6.70 -0.81 12.62; Rh55 5.38 1.55 12.59; Rh56 4.03 3.88 12.53; Rh59 8.05 1.56 12.55; B65 6.62 0.67 14.10; H66 4.00 2.32 13.52; H67 7.68 1.11 14.85; H68 6.74 -0.77 14.25; B69 6.80 1.13 15.81; H70 7.02 0.25 16.58; H71 5.73 0.88 15.11; H72 6.70 2.28 16.12"}, "notes_on_the_results": {"doubts": ["In r²SCAN+rVV10 this slab is slightly lower with weak magnetic moments, which are probably an artefact of the functional.", "By the path's end, Rh54–B65, Rh54–H68 and Rh59–B65 formed, and B65–H68 parted too. The equation doesn't show that, and the energies include it."]}, "run_times": ["search for the step's paths with the learned potential PET-MAD and D3(BJ) (72 atoms): 997 s on 16 vCPUs (AMD EPYC).", "first guesses at the step's saddles with the learned potential PET-MAD and D3(BJ) (72 atoms): 288 s on 16 vCPUs (Intel Xeon).", "searches for saddles and their ends with a learned potential, and not DFT, 2 runs (72 atoms): 19 to 25 s each on one shared H100.", "relaxations with a learned potential, and not DFT, 2 runs (72 atoms): 28 to 41 s each on one shared H100.", "checks of the proposed structures with the learned potential PET-MAD and D3(BJ), 2 runs (72 atoms): 20 to 65 s each on 8 vCPUs (AMD EPYC).", "r²SCAN+rVV10 relaxation in our DFT code, with the learned potential PET-MAD choosing the steps, 7 runs (64 to 72 atoms): 170 to 2,592 s each on 16 vCPUs (AMD EPYC, Intel Xeon).", "r²SCAN+rVV10 single point in our DFT code, with a search for lower electronic states, 9 runs (64 to 72 atoms): 374 to 2,194 s each on 16 vCPUs (AMD EPYC, Intel Xeon).", "r²SCAN+rVV10 relaxation of a molecule in our DFT code, with the learned potential PET-MAD choosing the steps (8 atoms): 33 s on 8 vCPUs (Intel Xeon).", "r²SCAN+rVV10 single point of a molecule in our DFT code, with a search for lower electronic states (8 atoms): 34 s on 8 vCPUs (Intel Xeon).", "r²SCAN+rVV10 search for saddles and their ends in our DFT code, with the learned potential PET-MAD choosing the steps (72 atoms): 3,923 s on 16 vCPUs (Intel Xeon).", "search for the lowest product with the learned potential PET-MAD and D3(BJ) (72 atoms): 362 s on 16 vCPUs (AMD EPYC).", "rev-vdW-DF2 single point of a molecule in our DFT code, with a search for lower electronic states (8 atoms): 20 s on 8 vCPUs (AMD EPYC).", "RPBE single point of a molecule in our DFT code, with a search for lower electronic states (8 atoms): 12 s on 8 vCPUs (AMD EPYC).", "rev-vdW-DF2 single point in our DFT code, with a search for lower electronic states, 2 runs (64 to 72 atoms): 252 to 571 s each on 16 vCPUs (AMD EPYC, Intel Xeon).", "RPBE single point in our DFT code, with a search for lower electronic states, 2 runs (64 to 72 atoms): 229 to 246 s each on 16 vCPUs (AMD EPYC, Intel Xeon).", "r²SCAN+rVV10 force constants by finite differences in our DFT code, 2 runs (64 to 72 atoms): 1,072 to 4,762 s each on 16 vCPUs (AMD EPYC, Intel Xeon).", "r²SCAN+rVV10 force constants by finite differences in our DFT code (8 atoms): 192 s on 8 vCPUs (AMD EPYC)."]}